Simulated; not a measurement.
{"formula": "CaLaIn2", "space_group": "I4/mmm", "property": "plasma frequency and Fermi velocity", "method": {"name": "r²SCAN", "program": "The DFT code and BoltzTraP2 26.3.1", "known_error": "In our tests on 28 metals, its plasma frequencies missed the measured ones by 13% in the median and were mostly too high, most of all in the magnets Fe and FeSn, at 1.7 and 2.6 times the measured."}, "notes": ["BoltzTraP2 interpolated the bands from 219 irreducible k-points. The sums over the Fermi surface are at 300 K, without spin–orbit coupling. The plasma frequency is Drude's, unscreened. All electrons are taken to have one mean free path λ, which isn't calculated. Correlations that make electrons heavier are left out."], "values": {"plasma_frequency_eV": 2.53, "rms_fermi_velocity_1e5_m_per_s": 4.43, "resistivity_times_mean_free_path_1e-16_ohm_m2": 38.1, "lowest_plasma_frequency_eV": 2.38, "highest_plasma_frequency_eV": 2.79, "resistivity_times_mean_free_path_along_best_axis_1e-16_ohm_m2": 32.7, "resistivity_times_mean_free_path_along_worst_axis_1e-16_ohm_m2": 41.5}, "structure": {"cell": {"a": 7.29, "c": 8.902}, "sites": [["Ca", "4e", 0, 0, 0.2012], ["La", "4d", 0, 0.5, 0.25], ["In", "8h", 0.2898, 0.2898, 0]], "relaxed_in": "r²SCAN", "starting_structure": "a calculated one, made by putting other elements into a structure from the Materials Project or the Crystallography Open Database and relaxing it with the learned potential PET-OMat"}, "ground_state": {"method": "r²SCAN", "program": "dft", "energy_above_hull_meV_per_atom": 0, "magnetic_order": "none"}, "notes_on_the_results": {"notes": ["The plasma frequency is 2.38 eV in the ab plane and 2.79 along c, with a root mean square of 2.53. On their own k-mesh, these sums have 0.37 states per eV and atom at the Fermi level.", "The resistivity times λ is 41.5 × 10⁻¹⁶ Ω m² in the ab plane and 32.7 along c, with a harmonic mean of 38.1."]}, "run_times": {"this_property": ["r²SCAN single point with band energies (8 atoms, 192 k-points, bands at 40 k-points): 16 s on 4 vCPUs (AMD EPYC).", "r²SCAN single point with band energies, 4 runs (8 atoms, 192 k-points): from 11 s (bands at 102 k-points) to 22 s (bands at 320 k-points) on 16 vCPUs (AMD EPYC), summing to 70 s.", "BoltzTraP2, band interpolation and Boltzmann transport, 3 runs (8 atoms): from 4 s (5 bands, 40 irreducible k-points) to 6 s (6 bands, 102 irreducible k-points) on 4 vCPUs (AMD EPYC), summing to 15 s.", "Together these used 21 vCPU-minutes."]}}